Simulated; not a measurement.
{"material": "amorphous B₀.₆Si₀.₄O₁.₀₃N₀.₄₄ on 4H-SiC", "family": "amorphous insulators on GaN and silicon carbide", "design": {"channel": "4H-SiC", "host": "B", "guest": "Si", "share": 0.4, "nitrogen": 0.3}, "what": "one cell of amorphous B₀.₆Si₀.₄O₁.₀₃N₀.₄₄", "formula": "B31N23O54Si21", "method": "Quenched from the melt with the learned potential PET-MAD, which also gave the vibrations, and relaxed with its cell in r²SCAN (our DFT code). The gap with vibrations is from one snapshot, so its difference from the gap at rest is noisy. A gap is at Γ. It passes over one filled level for every 20 anions, and up to as many empty ones that are spread over fewer than ten atoms. The optical permittivity is from r²SCAN in VASP.", "check_against_measurements": {"summary": "Barriers for holes were compared with 18 photoemission values from three groups, mostly of simple oxides on GaN. A change of insulator within one group's values was 0.63 eV off, against 1.03 eV for predicting no change, but among the metal oxides alone it was hardly better than predicting no change. Barriers for electrons failed the same check (1.6 eV off, no better than no change), and oxynitrides, the interface's own dipole and the other properties are unchecked.", "properties": {"barrier for holes": {"bar": "missed, with an error in a change of 0.63 eV, where 0.5 was allowed and predicting no change gives 1.03", "least_change_taken_as_resolved": "0.65 eV"}}, "failed": {"barrier for electrons": "an error in a change of 1.63 eV, against a bar of 0.50 and 1.60 for predicting no change"}}, "known_limit": "Against 12 measured cases on GaN and SiC, ten of this method's conduction edges were within about 0.8 eV, as often high as low. MgO's was about 3 eV too low, and that of an oxide of Al and Ti 1.5 eV too high. So a change in the barrier for electrons between insulators was no better than predicting none.", "caveats": ["By our own rule, a cell is partly crystallised if its cations' strongest Bragg peak is over half a perfect crystal's. Glassy ones have 0.15 to 0.4 of it, and some lie between.", "The hybrid's gaps of these glasses can miss those of real films by about 2 eV either way. Silica's is 9.9 eV against a measured 8.9 (Afanas'ev and Stesmans, 2000), and MgO's barriers on GaN are 2.3 eV for holes and 0.1 for electrons, against a measured 1.2 and 2.8 (Supardan and colleagues, 2019)."], "quench_ps": 13.8, "partly_crystallised": false, "density_g_cm3": 2.012, "optical_permittivity_zz": 2.385, "gap_ev": {"r2scan": 5.07, "hse06": 6.045, "dielectric_dependent_pbe0": 8.326, "dielectric_dependent_pbe0_with_vibrations": 7.9}, "cations": {"B": {"anions_around": 2.871, "median_bond_angstrom": 1.382}, "Si": {"anions_around": 4.0, "median_bond_angstrom": 1.643}}, "largest_force_left_ev_angstrom": 0.044, "structure_from_learned_potential": {"lattice_angstrom": [[11.965, 0.0, 0.0], [0.0, 11.965, 0.0], [0.0, 0.0, 11.965]], "sites_fractional": [["O", 0.156, 0.2701, 0.9548], ["O", 0.8755, 0.562, 0.3415], ["N", 0.3784, 0.4298, 0.4097], ["Si", 0.0374, 0.9389, 0.0669], ["N", 0.9719, 0.6299, 0.6577], ["B", 0.351, 0.5924, 0.1307], ["N", 0.4442, 0.5376, 0.0751], ["N", 0.7818, 0.7185, 0.6468], ["Si", 0.7493, 0.5343, 0.3837], ["O", 0.8349, 0.0963, 0.5929], ["O", 0.0146, 0.4366, 0.7394], ["N", 0.3494, 0.5904, 0.2554], ["O", 0.9322, 0.5343, 0.154], ["N", 0.1452, 0.1225, 0.8145], ["Si", 0.7724, 0.0364, 0.8195], ["O", 0.8238, 0.8309, 0.2379], ["O", 0.3354, 0.3332, 0.9981], ["B", 0.8309, 0.0036, 0.0296], ["O", 0.7084, 0.0159, 0.2937], ["O", 0.8631, 0.3364, 0.824], ["Si", 0.6439, 0.267, 0.0474], ["B", 0.5879, 0.3967, 0.8288], ["O", 0.57, 0.3752, 0.0839], ["Si", 0.332, 0.2952, 0.4308], ["B", 0.227, 0.3228, 0.0278], ["B", 0.9451, 0.3425, 0.7477], ["Si", 0.7975, 0.4026, 0.9234], ["Si", 0.7498, 0.7897, 0.7638], ["B", 0.1184, 0.029, 0.8863], ["O", 0.1291, 0.9212, 0.8427], ["N", 0.0305, 0.9345, 0.2076], ["B", 0.9022, 0.7144, 0.62], ["B", 0.9943, 0.5362, 0.7008], ["B", 0.1415, 0.0982, 0.6945], ["O", 0.4118, 0.7344, 0.6515], ["Si", 0.1535, 0.2879, 0.2261], ["O", 0.441, 0.407, 0.2268], ["Si", 0.5295, 0.8073, 0.6658], ["Si", 0.3456, 0.3884, 0.8705], ["B", 0.4694, 0.447, 0.4891], ["O", 0.7056, 0.2608, 0.5559], ["N", 0.6091, 0.7908, 0.7824], ["O", 0.7905, 0.9182, 0.7558], ["Si", 0.3246, 0.2142, 0.6709], ["N", 0.2825, 0.2842, 0.791], ["B", 0.933, 0.5975, 0.2493], ["Si", 0.439, 0.5529, 0.9324], ["N", 0.9716, 0.9009, 0.3875], ["Si", 0.461, 0.662, 0.5447], ["B", 0.6335, 0.6998, 0.3023], ["B", 0.3861, 0.0682, 0.4045], ["O", 0.6816, 0.4525, 0.8709], ["O", 0.0465, 0.0576, 0.6452], ["N", 0.2823, 0.0207, 0.3509], ["O", 0.227, 0.1283, 0.6277], ["B", 0.0116, 0.9877, 0.3165], ["B", 0.8814, 0.5687, 0.0574], ["O", 0.9436, 0.8016, 0.5566], ["B", 0.8977, 0.8632, 0.4745], ["B", 0.3893, 0.4809, 0.2973], ["N", 0.6775, 0.1202, 0.7513], ["O", 0.182, 0.1589, 0.1837], ["O", 0.8098, 0.7314, 0.872], ["O", 0.106, 0.8271, 0.0371], ["O", 0.879, 0.502, 0.9652], ["B", 0.6238, 0.2088, 0.8214], ["N", 0.5032, 0.9472, 0.6448], ["O", 0.3065, 0.8801, 0.9586], ["O", 0.8279, 0.6692, 0.0595], ["O", 0.4565, 0.9919, 0.4513], ["B", 0.4872, 0.4375, 0.1262], ["B", 0.2477, 0.6174, 0.9499], ["Si", 0.7553, 0.119, 0.218], ["O", 0.9671, 0.2585, 0.6748], ["N", 0.48, 0.439, 0.8553], ["O", 0.658, 0.1935, 0.1661], ["O", 0.6237, 0.066, 0.5272], ["Si", 0.9581, 0.8233, 0.2652], ["O", 0.9116, 0.9254, 0.0142], ["O", 0.6619, 0.7555, 0.003], ["B", 0.5299, 0.004, 0.5394], ["O", 0.3893, 0.9885, 0.8142], ["Si", 0.5614, 0.7806, 0.9153], ["O", 0.7322, 0.5804, 0.5096], ["O", 0.4999, 0.8946, 0.9511], ["Si", 0.1853, 0.1214, 0.3162], ["O", 0.4078, 0.1795, 0.411], ["O", 0.6229, 0.8085, 0.3069], ["O", 0.8954, 0.0952, 0.8058], ["Si", 0.185, 0.8282, 0.9277], ["N", 0.2995, 0.5244, 0.8945], ["B", 0.6642, 0.3395, 0.4885], ["O", 0.5592, 0.375, 0.4883], ["N", 0.5909, 0.7265, 0.5592], ["B", 0.289, 0.9044, 0.3261], ["N", 0.6515, 0.5932, 0.3017], ["O", 0.1887, 0.37, 0.1273], ["B", 0.4436, 0.0214, 0.7188], ["O", 0.3952, 0.6797, 0.4307], ["O", 0.8375, 0.0685, 0.1246], ["N", 0.6023, 0.2031, 0.9349], ["O", 0.0191, 0.2923, 0.2577], ["O", 0.9942, 0.6949, 0.2538], ["N", 0.8433, 0.2064, 0.3041], ["O", 0.7829, 0.8699, 0.4518], ["O", 0.2689, 0.64, 0.0639], ["O", 0.3339, 0.301, 0.5687], ["B", 0.7677, 0.7192, 0.9764], ["B", 0.3438, 0.6915, 0.3275], ["N", 0.2155, 0.2615, 0.3558], ["B", 0.7001, 0.6755, 0.5701], ["B", 0.3981, 0.9228, 0.9074], ["O", 0.7497, 0.0182, 0.9521], ["B", 0.7973, 0.2996, 0.3476], ["O", 0.5997, 0.3064, 0.759], ["N", 0.3018, 0.8012, 0.304], ["N", 0.0392, 0.1043, 0.3397], ["Si", 0.7362, 0.8877, 0.3245], ["O", 0.4727, 0.6796, 0.9068], ["O", 0.7708, 0.3218, 0.0279], ["Si", 0.7046, 0.1361, 0.6114], ["N", 0.744, 0.3845, 0.3975], ["Si", 0.935, 0.1255, 0.6799], ["B", 0.1943, 0.226, 0.8545], ["O", 0.1949, 0.6996, 0.888], ["O", 0.4326, 0.1321, 0.6845], ["B", 0.9719, 0.1978, 0.3017], ["O", 0.4735, 0.5294, 0.5667], ["O", 0.0921, 0.0431, 0.9974]]}, "structure_after_r2scan": {"lattice_angstrom": [[12.472, 0.109, -0.327], [0.109, 11.679, -0.103], [-0.327, -0.103, 11.97]], "sites_fractional": [["O", 0.1618, 0.2734, 0.9573], ["O", 0.8678, 0.5619, 0.3406], ["N", 0.3849, 0.4231, 0.4074], ["Si", 0.0455, 0.941, 0.0735], ["N", 0.9606, 0.6383, 0.6726], ["B", 0.3587, 0.5909, 0.1317], ["N", 0.4503, 0.5401, 0.0792], ["N", 0.7751, 0.7235, 0.6456], ["Si", 0.7459, 0.5372, 0.3765], ["O", 0.8319, 0.0853, 0.5944], ["O", 0.9989, 0.4376, 0.7513], ["N", 0.3553, 0.5826, 0.2545], ["O", 0.923, 0.5284, 0.1556], ["N", 0.1422, 0.1228, 0.817], ["Si", 0.7809, 0.04, 0.8226], ["O", 0.8268, 0.8377, 0.2261], ["O", 0.3362, 0.3344, 0.0052], ["B", 0.8464, 0.006, 0.0334], ["O", 0.72, 0.0253, 0.2883], ["O", 0.8475, 0.3395, 0.816], ["Si", 0.652, 0.2732, 0.0423], ["B", 0.5805, 0.3914, 0.8293], ["O", 0.5835, 0.3838, 0.0864], ["Si", 0.3278, 0.2965, 0.4359], ["B", 0.2332, 0.3238, 0.0327], ["B", 0.9309, 0.3434, 0.75], ["Si", 0.7882, 0.4062, 0.9171], ["Si", 0.7448, 0.7876, 0.7675], ["B", 0.1116, 0.0319, 0.8903], ["O", 0.1204, 0.9204, 0.8473], ["N", 0.0346, 0.9305, 0.215], ["B", 0.8912, 0.7202, 0.6245], ["B", 0.9785, 0.5408, 0.7152], ["B", 0.134, 0.0989, 0.6967], ["O", 0.4204, 0.7301, 0.6532], ["Si", 0.1536, 0.2853, 0.225], ["O", 0.4642, 0.4067, 0.2313], ["Si", 0.5305, 0.8076, 0.665], ["Si", 0.3468, 0.3852, 0.8762], ["B", 0.4785, 0.4394, 0.4855], ["O", 0.7096, 0.2563, 0.5509], ["N", 0.6098, 0.7908, 0.7832], ["O", 0.7895, 0.9155, 0.7638], ["Si", 0.3108, 0.2156, 0.6715], ["N", 0.2778, 0.2819, 0.7957], ["B", 0.9237, 0.5941, 0.2517], ["Si", 0.4429, 0.5514, 0.9355], ["N", 0.9654, 0.9044, 0.3893], ["Si", 0.4643, 0.6561, 0.5459], ["B", 0.6387, 0.7031, 0.2817], ["B", 0.3838, 0.0642, 0.41], ["O", 0.6714, 0.4543, 0.8683], ["O", 0.0411, 0.0559, 0.6468], ["N", 0.2813, 0.0172, 0.358], ["O", 0.2113, 0.1328, 0.6299], ["B", 0.0136, 0.988, 0.3235], ["B", 0.8718, 0.5666, 0.0593], ["O", 0.9325, 0.8042, 0.5591], ["B", 0.8932, 0.8643, 0.471], ["B", 0.4002, 0.4731, 0.2961], ["N", 0.6873, 0.1236, 0.7503], ["O", 0.1765, 0.1501, 0.1873], ["O", 0.8002, 0.7264, 0.8784], ["O", 0.1225, 0.8335, 0.0449], ["O", 0.8694, 0.5054, 0.9616], ["B", 0.6254, 0.2104, 0.8147], ["N", 0.5006, 0.9499, 0.6442], ["O", 0.3059, 0.8789, 0.9492], ["O", 0.8172, 0.6685, 0.0666], ["O", 0.4602, 0.9874, 0.4473], ["B", 0.5025, 0.4422, 0.1318], ["B", 0.2531, 0.6178, 0.9505], ["Si", 0.7701, 0.1256, 0.2152], ["O", 0.9549, 0.2576, 0.6773], ["N", 0.477, 0.4298, 0.8616], ["O", 0.6742, 0.1981, 0.1588], ["O", 0.6237, 0.0574, 0.53], ["Si", 0.9547, 0.8252, 0.2643], ["O", 0.923, 0.9238, 0.0175], ["O", 0.6606, 0.7656, 0.0041], ["B", 0.5303, 0.0019, 0.5397], ["O", 0.3779, 0.9797, 0.8001], ["Si", 0.5615, 0.7828, 0.9124], ["O", 0.7286, 0.5871, 0.5004], ["O", 0.4919, 0.8954, 0.9426], ["Si", 0.1838, 0.1186, 0.3216], ["O", 0.4015, 0.1775, 0.423], ["O", 0.6312, 0.8152, 0.284], ["O", 0.9005, 0.0918, 0.807], ["Si", 0.1853, 0.8295, 0.9299], ["N", 0.3076, 0.5269, 0.8938], ["B", 0.6699, 0.337, 0.4812], ["O", 0.5682, 0.373, 0.4738], ["N", 0.587, 0.7268, 0.5576], ["B", 0.2874, 0.8988, 0.3293], ["N", 0.6536, 0.5936, 0.2855], ["O", 0.1976, 0.3674, 0.1335], ["B", 0.4331, 0.0192, 0.7124], ["O", 0.3919, 0.6716, 0.4346], ["O", 0.8534, 0.07, 0.1312], ["N", 0.6071, 0.2107, 0.9275], ["O", 0.0247, 0.294, 0.252], ["O", 0.9852, 0.6912, 0.2596], ["N", 0.857, 0.213, 0.3049], ["O", 0.7838, 0.8654, 0.4385], ["O", 0.2775, 0.641, 0.0643], ["O", 0.3209, 0.306, 0.5725], ["B", 0.76, 0.7209, 0.9811], ["B", 0.3443, 0.6834, 0.3284], ["N", 0.2152, 0.2624, 0.3568], ["B", 0.6957, 0.6803, 0.5656], ["B", 0.3909, 0.9188, 0.8964], ["O", 0.7661, 0.0278, 0.9555], ["B", 0.8067, 0.3041, 0.3502], ["O", 0.5924, 0.3057, 0.7498], ["N", 0.3011, 0.794, 0.302], ["N", 0.0446, 0.1064, 0.3451], ["Si", 0.7411, 0.8913, 0.3105], ["O", 0.4822, 0.6755, 0.9051], ["O", 0.7726, 0.326, 0.023], ["Si", 0.7077, 0.1315, 0.61], ["N", 0.7453, 0.385, 0.3975], ["Si", 0.9317, 0.1201, 0.6808], ["B", 0.1941, 0.2264, 0.8571], ["O", 0.1909, 0.6966, 0.8907], ["O", 0.4164, 0.1316, 0.6805], ["B", 0.9806, 0.2026, 0.3024], ["O", 0.483, 0.5208, 0.5681], ["O", 0.0872, 0.0488, 0.0004]]}, "run_times": ["r²SCAN and HSE06 on the channel's crystal in our DFT code (8 atoms): 8 s on 16 vCPUs (Intel Xeon).", "melt, quench and vibrations of the glass with PET-MAD, 6 runs (129 atoms): 2,618 to 5,615 s each on 4 vCPUs (AMD EPYC).", "r²SCAN relaxation of the glass in our DFT code, 6 runs (129 atoms): 189 to 441 s each on 16 vCPUs (AMD EPYC, Intel Xeon).", "levels of the glass in our DFT code, once with HSE06 and twice with dielectric-dependent PBE0, 6 runs (129 atoms): 208 to 407 s each on 16 vCPUs (AMD EPYC).", "melt and quench of the insulator on the channel with PET-MAD, 10 runs (302 atoms): 709 to 1,896 s each on 16 vCPUs (AMD EPYC, Intel Xeon).", "r²SCAN relaxation of the stack in our DFT code, 10 runs (398 atoms): 198 to 577 s each on 16 vCPUs (AMD EPYC, Intel Xeon)."]}